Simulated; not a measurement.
{"formula": "Sc2ZrPd3", "space_group": "P4/mmm", "property": "orbital make-up of the electronic states", "method": {"name": "r²SCAN, with Löwdin's projections of the states", "program": "our DFT code", "known_error": "In our tests on 61 crystals, our DFT code and VASP agreed within 0.05 eV on a centre and 1 point on a share nine times in ten, but another choice of orbitals often changes a share by 10 to 60% of itself, and typically moves a centre by 0.1 eV, or by 0.3 for an early metal's d and 0.7 for a metal's p."}, "notes": ["Our DFT code projects the states on free atoms' orbitals, made orthogonal by Löwdin's method, and our own script averages over energy, so counts and shares are approximate.", "A shell's centre is the mean energy of the middle 80% of its filled states, over all its element's atoms, and its marks are the means around their 10% and 90% points. Its count includes its share of the bonds, so a formally empty shell has one too.", "Energies are from the Fermi level, and states are counted down to −12 eV, or −17 for Sc 3d and Zr 4d. A shell may have gaps between its marks, so its centre is a mean and needn't be a level. Weight in a distant band can pull a mark far out, and the centre too.", "Densities of states are of both spins, and are converged to about 5%, except beside narrow peaks and in dips. Those at the Fermi level are averaged over about 0.1 eV, so beside a steep edge they take in its tail.", "The rest of the states lies in shells that aren't named, such as most elements' outer s, or in no orbital, as between the atoms. Most metals' empty p shells aren't projected on, so their neighbours' counts and shares take in part of that weight.", "The d shell of Sc is wide enough to take in part of the neighbours' states, so its weight in the filled states and at the Fermi level can be too high."], "caution": "The crystal's structure or ground state is in some doubt; see the notes after the results.", "structure": {"cell": {"a": 3.255, "c": 10.229}, "sites": [["Sc", "2g", 0, 0, 0.3368], ["Zr", "1a", 0, 0, 0], ["Pd", "1d", 0.5, 0.5, 0.5], ["Pd", "2h", 0.5, 0.5, 0.1804]], "relaxed_in": "r²SCAN", "starting_structure": "a calculated one from the Alexandria database"}, "values": {"filled_shells": {"Sc 3d": {"electrons_per_atom": 1.7, "centre_eV": -2.5, "lower_mark_eV": -4.6, "upper_mark_eV": -0.3}, "Zr 4d": {"electrons_per_atom": 3.0, "centre_eV": -2.16, "lower_mark_eV": -4.6, "upper_mark_eV": -0.2}, "Pd 4d": {"electrons_per_atom": 9.3, "centre_eV": -3.71, "lower_mark_eV": -4.6, "upper_mark_eV": -2.5}}, "states_at_the_fermi_level_per_eV_per_atom": 0.68, "mean_states_per_eV_per_atom_in_ranges_from_the_fermi_level": {"−1.5 to 0 eV": 0.56, "−0.3 to 0 eV": 0.76, "0 to 0.3 eV": 0.65, "0 to 1.5 eV": 1.03}, "shares_at_the_fermi_level_percent": {"Sc 3d": 31, "Zr 4d": 31, "Pd 4d": 15, "the rest": 23}, "states_at_the_fermi_level_per_eV_per_atom_of_its_element": {"Sc 3d": 0.64, "Zr 4d": 1.26, "Pd 4d": 0.2}}, "ground_state": {"method": "r²SCAN", "program": "our DFT code", "energy_above_hull_meV_per_atom": 36, "magnetic_order": "antiferromagnetic", "kind_of_order_is_decided_in_this_method": false}, "notes_on_the_results": {"notes": ["Within 1.5 eV of the Fermi level the density of states, per eV and atom and averaged over about 0.1 eV, is highest (1.38) at +1.15 eV. Within 1.5 eV of the Fermi level it is lowest (0.33) at −0.95 eV.", "The remaining notes are on the crystal's structure and ground state.", "The magnetic order is undecided, since the lowest states are too close to rank with confidence. DFT often gives a metal weak moments that the real one lacks, so this one's may not be real."]}, "run_times": {"this_property": ["Our DFT code, r²SCAN single point with density of states (12 atoms, 363 k-points, 1,600-point k-mesh for the density of states, spin-polarised): 54 s on 16 vCPUs (Intel Xeon)."]}}